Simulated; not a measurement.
{"material": "amorphous SiO₂/largely crystalline HfO₂ with an oxide layer of 50% Mo and 50% Zr", "family": "dipole layers between amorphous silica and largely crystalline hafnia", "design": {"dopant": "Zr", "codopant": "Mo", "share": 50}, "added_cations_1e14_per_cm2": {"Mo": 3.63, "Zr": 3.63}, "method": "Learned potentials made this structure. NEP89 quenched the two films, and PET-MAD relaxed them, and then, with every mass set to 25 u, melted the middle of the stack at 5000 K, held it at 3200 K for 4.5 ps, cooled it to 1400 K in 9 ps and then to 100 K, and relaxed it. r²SCAN at 500 eV (PAW, Γ point, dipole correction) then relaxed it for up to 12 steps, towards 0.12 eV/Å. Atoms tagged 0 stayed where the potentials put them, and those tagged 2 moved as one body. The undoped stacks' and crystalline oxides' values were calculated beforehand in the DFT code, with the same PAW files. A threshold shift is the vacuum step of a blank, which is the same stack with a layer of HfO₂, less this stack's.", "check_against_measurements": "This method missed its check: for six elements, differences between mean shifts were 0.32 V off, where 0.25 was allowed and predicting no change gives 0.44. That supports a large change's direction, and not its size. The other quantities are unchecked. No measured shift was compared for Mo. No measured shift was compared for Zr.", "limits": "There is no silicon channel, gate metal or fixed charge, and the layer was put at the interface by hand. The potentials have no explicit long-range electrostatics. PET-MAD's energies favour large dipoles more than r²SCAN's do, so it probably exaggerates differences between layers. The slab's free faces can set its gap. The melt's height is fixed by an assumed volume for each oxide, which the added thickness mostly repeats.", "note": "This is one small glass. Its step scatters from glass to glass by 0.6 to 1.2 V, depending on the layer, so only the mean of many is a prediction. A state's shares are as the DFT code divides it among the atoms, and another division would give other shares.", "zero_of_the_shifts": "The blank only adds HfO₂ to HfO₂, which should shift nothing, yet its vacuum step lies 0.26 ± 0.05 V from that of the stack with no layer, for an unknown cause. So the zero of these shifts is unsure by about that much, and those from the blank were mostly more negative than the measured ones. This layer's mean shift is negative from the blank and positive from the stack with no layer, so the calculation doesn't show which way it moves a threshold.", "threshold_shift_of_all_cells_V": {"mean": -0.153, "standard_error": 0.071, "cells": 123, "mean_from_the_stack_with_no_layer": 0.115}, "r2SCAN": {"vacuum_step_hafnia_less_silica_eV": -2.294, "slab_gap_eV": 1.907, "highest_filled_state_shares": {"O": 0.95, "Si": 0.04, "Hf": 0.0, "Zr": 0.0, "Mo": 0.01}, "lowest_empty_state_shares": {"O": 0.38, "Si": 0.0, "Hf": 0.07, "Zr": 0.01, "Mo": 0.54}, "threshold_shift_V": 0.734, "largest_force_left_eV_per_angstrom": 0.094, "dopants": {"Mo": {"effective_coordination_number": 4.2, "oxygen_bond_angstrom": 1.795, "share_of_its_oxygens_on_Si": 0.28, "share_of_its_oxygens_on_Hf": 0.39}, "Zr": {"effective_coordination_number": 5.12, "oxygen_bond_angstrom": 2.067, "share_of_its_oxygens_on_Si": 0.3, "share_of_its_oxygens_on_Hf": 0.4}}, "Si_O_Si_bridges": 42, "oxygens_on_one_Si": 12, "O_O_bonds": 0}, "structure_from_the_learned_potentials": {"cell_angstrom": [10.5, 10.5, 30.0], "elements": "O O Si O O O O Si Si O O Si O O O Si O O Si Si Si O O Si O O O Si O O Si Si O O O O O Si Si O O O Si Si O O Si O O Si O O O O O O O O O Si O Si Si O O O O Si Si O O Si O Hf O Hf O Hf Hf O O Hf Hf O O O O Hf O O O O O O O Hf O Hf O Hf O Hf O O Hf O O Hf O O O Hf O Hf O O O O O Hf O O O Hf O O O O Hf Hf O Hf Hf Hf O O O Hf O O O O O Hf Zr Mo O Zr O O O O Zr O O Zr O O O O Mo O O O O O O O O O Mo Mo", "tags": "0111010001010011100100100000110011000100101011101110101000011010111101111122111211212222112221121111121221112222222211111211121212211212222112221111111111111111111111111111", "positions_angstrom": [[2.293, 9.936, 7.163], [7.884, 0.555, 9.868], [6.851, 7.654, 12.002], [5.041, 5.509, 10.6], [10.026, 10.475, 7.368], [10.074, 4.988, 11.449], [7.614, 9.796, 6.059], [3.198, 8.731, 6.568], [0.568, 2.601, 8.636], [4.703, 0.822, 12.936], [9.346, 1.275, 5.271], [5.137, 10.064, 12.037], [1.461, 1.271, 8.644], [9.196, 4.045, 5.402], [7.481, 0.744, 16.123], [6.354, 6.095, 9.787], [6.444, 9.155, 12.493], [6.15, 9.936, 8.215], [1.002, 10.329, 8.062], [8.253, 2.926, 13.258], [3.392, 6.002, 7.444], [3.493, 7.612, 7.721], [8.075, 4.519, 12.977], [0.441, 7.893, 5.768], [5.853, 1.203, 6.253], [0.282, 7.858, 7.41], [1.754, 5.787, 7.511], [6.083, 5.442, 6.71], [7.648, 5.256, 10.364], [5.354, 0.155, 10.554], [0.398, 6.431, 8.22], [9.341, 2.633, 6.192], [3.624, 3.028, 10.54], [6.958, 2.396, 14.083], [2.081, 8.043, 5.496], [0.166, 2.857, 7.094], [4.703, 9.292, 6.086], [2.956, 4.186, 9.704], [6.062, 10.117, 6.598], [10.09, 9.16, 5.187], [4.458, 4.093, 12.847], [6.029, 2.026, 8.714], [4.766, 5.532, 12.241], [9.2, 10.286, 5.963], [1.023, 9.597, 9.542], [1.475, 3.792, 9.134], [1.084, 10.43, 10.969], [9.614, 5.577, 7.624], [10.094, 0.482, 11.273], [6.666, 2.03, 15.617], [9.747, 2.449, 9.57], [6.267, 6.156, 8.153], [5.128, 5.883, 16.836], [4.55, 5.86, 6.243], [2.178, 1.01, 11.4], [10.116, 6.56, 5.256], [7.469, 5.895, 5.937], [5.995, 3.833, 6.714], [8.076, 2.392, 7.171], [6.35, 0.556, 9.37], [5.997, 6.484, 12.758], [9.087, 5.544, 6.048], [9.003, 1.452, 10.613], [3.85, 4.76, 8.414], [1.074, 6.803, 12.409], [2.349, 5.301, 10.782], [6.528, 7.607, 10.389], [0.873, 5.88, 11.097], [6.465, 2.39, 7.196], [8.257, 2.255, 11.791], [0.418, 6.71, 9.774], [8.536, 5.454, 11.734], [6.351, 4.432, 21.161], [7.936, 5.669, 20.545], [4.694, 0.531, 22.804], [8.187, 1.792, 24.383], [8.379, 7.05, 12.16], [8.082, 0.838, 20.735], [1.244, 5.357, 20.596], [6.432, 2.944, 24.812], [5.07, 8.798, 19.386], [4.725, 0.157, 20.484], [9.933, 4.378, 23.28], [9.082, 5.868, 16.88], [4.694, 5.78, 22.798], [9.94, 0.502, 24.757], [1.183, 0.536, 22.799], [4.688, 7.04, 24.38], [9.856, 4.818, 21.124], [6.874, 6.39, 18.788], [9.942, 8.193, 24.81], [8.19, 8.508, 22.996], [4.691, 8.507, 22.991], [3.355, 1.726, 20.806], [6.36, 7.201, 21.021], [4.687, 1.793, 24.383], [1.31, 10.445, 19.589], [4.434, 7.541, 20.848], [0.484, 5.36, 18.698], [0.657, 5.7, 16.781], [10.422, 8.944, 17.818], [1.184, 1.793, 24.381], [8.873, 7.532, 20.072], [1.183, 3.26, 22.99], [1.186, 7.044, 24.376], [3.355, 9.323, 21.205], [8.263, 4.277, 18.957], [7.113, 8.382, 19.384], [6.443, 0.502, 24.754], [4.686, 3.254, 22.988], [2.936, 5.751, 24.742], [9.939, 9.63, 23.283], [8.182, 5.786, 22.799], [2.935, 4.374, 23.277], [8.184, 3.259, 22.992], [1.178, 5.784, 22.796], [0.247, 0.103, 15.789], [3.051, 4.5, 21.212], [6.564, 9.82, 21.141], [9.025, 10.491, 17.089], [1.32, 7.327, 20.442], [2.937, 8.19, 24.808], [4.496, 3.958, 18.696], [4.706, 3.32, 20.628], [6.132, 1.784, 20.547], [6.437, 5.751, 24.756], [6.86, 3.329, 16.556], [6.437, 8.192, 24.813], [0.13, 8.747, 19.84], [6.442, 9.626, 23.285], [8.194, 0.535, 22.801], [1.221, 1.433, 20.757], [10.053, 3.343, 18.702], [6.435, 4.377, 23.282], [1.275, 3.202, 19.766], [9.934, 2.944, 24.81], [2.937, 0.501, 24.75], [8.188, 7.04, 24.384], [2.936, 2.942, 24.808], [3.584, 6.369, 19.392], [9.656, 2.017, 20.404], [1.189, 8.51, 22.986], [9.933, 5.752, 24.752], [2.94, 9.626, 23.283], [3.406, 2.286, 12.436], [2.469, 8.023, 12.78], [0.214, 3.729, 16.589], [1.323, 8.779, 16.315], [8.121, 10.238, 19.038], [2.047, 2.362, 14.021], [9.566, 2.577, 14.137], [9.762, 9.94, 21.219], [0.6, 2.137, 15.295], [2.142, 7.139, 17.133], [2.602, 4.704, 16.766], [7.259, 5.137, 17.256], [7.839, 8.485, 17.245], [3.554, 6.548, 12.748], [3.879, 8.994, 12.044], [10.497, 7.332, 15.563], [3.8, 5.416, 17.828], [3.19, 9.874, 16.479], [5.031, 1.634, 15.747], [2.353, 8.408, 14.458], [7.193, 6.466, 15.386], [1.303, 9.238, 12.079], [4.495, 0.846, 18.504], [2.369, 1.941, 16.9], [8.558, 8.838, 14.675], [9.677, 1.688, 17.695], [8.49, 7.562, 15.799], [3.786, 0.968, 16.898]]}, "structure_after_r2SCAN": {"cell_angstrom": [10.5, 10.5, 30.0], "elements": "O O Si O O O O Si Si O O Si O O O Si O O Si Si Si O O Si O O O Si O O Si Si O O O O O Si Si O O O Si Si O O Si O O Si O O O O O O O O O Si O Si Si O O O O Si Si O O Si O Hf O Hf O Hf Hf O O Hf Hf O O O O Hf O O O O O O O Hf O Hf O Hf O Hf O O Hf O O Hf O O O Hf O Hf O O O O O Hf O O O Hf O O O O Hf Hf O Hf Hf Hf O O O Hf O O O O O Hf Zr Mo O Zr O O O O Zr O O Zr O O O O Mo O O O O O O O O O Mo Mo", "tags": "0111010001010011100100100000110011000100101011101110101000011010111101111122111211212222112221121111121221112222222211111211121212211212222112221111111111111111111111111111", "positions_angstrom": [[2.293, 9.936, 7.163], [7.93, 0.546, 9.836], [6.935, 7.64, 11.987], [5.129, 5.491, 10.591], [10.026, 10.475, 7.368], [10.172, 4.992, 11.449], [7.614, 9.796, 6.059], [3.198, 8.731, 6.568], [0.568, 2.601, 8.636], [4.726, 0.711, 12.984], [9.346, 1.275, 5.271], [5.217, 10.018, 12.029], [1.461, 1.271, 8.644], [9.196, 4.045, 5.402], [7.662, 1.041, 16.242], [6.42, 6.096, 9.774], [6.529, 9.132, 12.5], [6.15, 9.936, 8.215], [1.002, 10.329, 8.062], [8.411, 2.967, 13.208], [3.392, 6.002, 7.444], [3.493, 7.612, 7.721], [8.178, 4.545, 12.927], [0.441, 7.893, 5.768], [5.853, 1.203, 6.253], [0.282, 7.858, 7.41], [1.754, 5.787, 7.511], [6.083, 5.442, 6.71], [7.744, 5.28, 10.324], [5.438, 0.206, 10.591], [0.398, 6.431, 8.22], [9.341, 2.633, 6.192], [3.698, 3.015, 10.484], [7.141, 2.445, 14.058], [2.081, 8.043, 5.496], [0.166, 2.857, 7.094], [4.703, 9.292, 6.086], [2.976, 4.167, 9.686], [6.062, 10.117, 6.598], [10.09, 9.16, 5.187], [4.62, 4.039, 12.812], [6.029, 2.026, 8.714], [4.882, 5.493, 12.228], [9.2, 10.286, 5.963], [1.08, 9.577, 9.528], [1.487, 3.78, 9.148], [1.158, 10.41, 10.951], [9.614, 5.577, 7.624], [10.155, 0.438, 11.236], [6.891, 2.305, 15.624], [9.763, 2.452, 9.575], [6.267, 6.156, 8.153], [5.46, 6.304, 16.674], [4.55, 5.86, 6.243], [2.24, 1.009, 11.371], [10.116, 6.56, 5.256], [7.469, 5.895, 5.937], [5.995, 3.833, 6.714], [8.076, 2.392, 7.171], [6.39, 0.562, 9.357], [6.107, 6.454, 12.745], [9.087, 5.544, 6.048], [9.057, 1.415, 10.594], [3.85, 4.76, 8.414], [1.188, 6.821, 12.392], [2.416, 5.294, 10.766], [6.594, 7.604, 10.382], [0.956, 5.898, 11.085], [6.465, 2.39, 7.196], [8.356, 2.226, 11.788], [0.459, 6.716, 9.774], [8.633, 5.479, 11.688], [6.712, 4.83, 21.004], [8.302, 6.044, 20.375], [5.067, 0.96, 22.652], [8.559, 2.222, 24.231], [8.477, 7.068, 12.132], [8.428, 1.228, 20.581], [1.598, 5.734, 20.426], [6.805, 3.373, 24.66], [5.449, 9.221, 19.249], [5.083, 0.575, 20.353], [10.305, 4.807, 23.129], [9.406, 6.222, 16.739], [5.066, 6.21, 22.647], [10.312, 0.931, 24.605], [1.556, 0.965, 22.648], [5.061, 7.469, 24.228], [10.219, 5.209, 20.982], [7.254, 6.757, 18.627], [10.315, 8.622, 24.658], [8.562, 8.938, 22.845], [5.064, 8.936, 22.84], [3.708, 2.141, 20.673], [6.723, 7.585, 20.848], [5.06, 2.222, 24.231], [1.684, 10.831, 19.428], [4.792, 7.95, 20.685], [0.813, 5.704, 18.539], [0.992, 6.028, 16.626], [10.78, 9.26, 17.689], [1.557, 2.222, 24.23], [9.232, 7.919, 19.94], [1.556, 3.689, 22.838], [1.558, 7.473, 24.225], [3.715, 9.731, 21.063], [8.621, 4.64, 18.797], [7.478, 8.747, 19.228], [6.816, 0.932, 24.603], [5.059, 3.684, 22.836], [3.308, 6.18, 24.59], [10.312, 10.059, 23.132], [8.555, 6.215, 22.648], [3.308, 4.803, 23.126], [8.556, 3.688, 22.84], [1.55, 6.213, 22.645], [0.567, 0.335, 15.661], [3.421, 4.919, 21.058], [6.935, 10.229, 21.005], [9.349, 10.794, 16.955], [1.645, 7.704, 20.28], [3.309, 8.62, 24.656], [4.778, 4.445, 18.551], [5.051, 3.754, 20.435], [6.489, 2.183, 20.35], [6.81, 6.18, 24.604], [7.174, 3.674, 16.427], [6.809, 8.622, 24.662], [0.475, 9.135, 19.696], [6.815, 10.055, 23.134], [8.567, 0.964, 22.65], [1.58, 1.811, 20.595], [10.398, 3.688, 18.521], [6.808, 4.807, 23.131], [1.621, 3.578, 19.603], [10.307, 3.374, 24.658], [3.309, 0.93, 24.598], [8.561, 7.47, 24.232], [3.308, 3.371, 24.656], [3.946, 6.815, 19.251], [10.005, 2.383, 20.199], [1.561, 8.939, 22.834], [10.306, 6.181, 24.6], [3.312, 10.055, 23.131], [3.546, 2.256, 12.36], [2.628, 8.011, 12.726], [0.518, 4.088, 16.422], [1.688, 9.113, 16.179], [8.546, 10.576, 18.922], [2.247, 2.509, 13.943], [9.744, 2.692, 14.087], [10.148, 10.362, 21.081], [0.821, 2.395, 15.238], [2.523, 7.435, 17.062], [2.946, 5.066, 16.56], [7.577, 5.502, 17.087], [8.205, 8.807, 17.128], [3.658, 6.49, 12.748], [4.013, 8.895, 11.865], [10.839, 7.679, 15.438], [4.077, 5.904, 17.62], [3.516, 10.184, 16.36], [5.237, 2.037, 15.716], [2.673, 8.503, 14.394], [7.551, 6.842, 15.219], [1.444, 9.239, 12.07], [4.749, 1.239, 18.399], [2.555, 2.244, 16.831], [8.892, 9.259, 14.593], [10.058, 2.02, 17.452], [8.858, 7.921, 15.652], [4.001, 1.314, 16.814]]}, "run_times": ["melt and quench of 2 cells with the learned potential PET-MAD, 64 runs (172 atoms): 2,144 to 6,633 s each on 4 vCPUs (AMD EPYC, Intel Xeon).", "r²SCAN relaxation, 127 runs (172 atoms): 118 to 975 s each on 16 vCPUs (AMD EPYC, Intel Xeon).", "HSE06 single point, 4 runs (172 atoms): 532 to 841 s each on 16 vCPUs (AMD EPYC)."]}